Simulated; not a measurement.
{"material": "amorphous Si₇₅Al₂₅ oxide", "family": "silicate glasses and oxynitrides", "design": {"base": "Si", "second": "Al", "second_percent": 25, "third": null, "third_percent": 0, "fourth": null, "fourth_percent": 0, "nitrogen": 0}, "nominal_atomic_percent": {"Al": 8.7, "O": 65.22, "Si": 26.09}, "method": "One cell of this glass, which learned potentials quenched from the melt and DFT then relaxed. One cell's values scatter about the glass's. Springs kept the hot anions from pairing. So fast a quench leaves more disorder than a real glass has, and the composition may really crystallise or unmix. VASP then calculated the cells in r²SCAN+rVV10 at one k-point, without spin. A cell counts as relaxed if no force is over 0.15 eV/Å. A learned potential proposes how the ions follow a strain or a field, and directions in which it slides are pinned. That can leave one cell's modulus a fifth too high. The moduli are Voigt's averages, an upper bound. Neighbours are counted within 1.32 times the cation's usual distance to its three nearest anions, and their means are over the cations. The mean bond length averages each kind of bond's median. The formation energy is from the elements' crystals and molecules, whose runs had their own cutoff and k-meshes, with no correction. The electrons' responses are plain r²SCAN's. The spectrum is of independent electrons on a finer mesh, with the empty bands raised by HSE06's shift. Tauc's line is fitted where α is 30,000 to 200,000 per cm, and no gap is given where it ends well below the cells' lowest transitions. The index is at 633 nm, from ε∞ in a finite field, with that spectrum's dispersion.", "check_against_measurements": {"summary": "Against measurements on dense films and bulk glasses of oxides and oxynitrides, this method's mean error, and its root-mean-square error in a change, were: density 1% low and 5% (45 cases); Young's modulus 18% low and 21% (29 cases); index 1% high and 3% (34 cases); dielectric constant κ 3% low and 37% (76 cases); Tauc gap 13% low and 23% (31 cases, and 1 with no value). Over amorphous materials of all sorts, they were 1% high and 2% for 50 bond lengths, and 1% high and 13% for 53 coordination numbers. No formation energy or thermal conductivity was compared.", "properties": {"density": {"bar": "met", "least_change_taken_as_resolved": "12%"}, "Young's modulus": {"bar": "missed, with an error in a change of 21% (23% among films), against a bar of 11% and 64% for predicting no change", "least_change_taken_as_resolved": "26%"}, "refractive index": {"bar": "missed, with an error in a change of 4.1% among films, against a bar of 3.5% and 19% for predicting no change", "least_change_taken_as_resolved": "7%"}, "dielectric constant κ": {"bar": "missed, with an error in a change of 37% (45% among films), against a bar of 15% and 90% for predicting no change", "least_change_taken_as_resolved": "57%"}, "Tauc gap": {"bar": "missed, with an error in a change of 23%, against a bar of 9% and 39% for predicting no change", "least_change_taken_as_resolved": "26%"}, "mean bond length": {"bar": "missed, with an error in a change of 2.7% among films, against a bar of 2% and 22% for predicting no change", "least_change_taken_as_resolved": "4%"}, "mean coordination number": {"bar": "missed, with an error in a change of 13% (15% among films), against a bar of 10% and 69% for predicting no change", "least_change_taken_as_resolved": "17%"}}}, "atoms_in_the_cell": {"Al": 10, "O": 67, "Si": 26}, "density_g_per_cm3": 2.386, "youngs_modulus_gpa": 76.762, "mean_coordination": 4.0, "mean_bond_length_angstrom": 1.652, "formation_energy_ev_per_atom": -3.02, "static_dielectric_constant": 4.812, "refractive_index": 1.505, "tauc_gap_ev": 6.816, "bulk_modulus_gpa": 48.787, "shear_modulus_gpa": 31.008, "electronic_dielectric_constant": 2.241, "hse06_gap_between_levels_at_gamma_ev": 6.449, "failures": [], "structure_from_the_learned_potential": {"cubic_cell_side_angstrom": 11.347, "positions_angstrom": {"Al": [[10.924, 8.662, 0.303], [5.343, 4.693, 1.418], [8.456, 3.816, 8.988], [6.014, 7.288, 1.447], [7.614, 10.924, 3.226], [10.054, 8.429, 6.931], [7.785, 7.848, 5.37], [5.696, 5.581, 5.68], [10.871, 1.086, 8.215], [9.893, 5.685, 6.812]], "O": [[10.515, 1.22, 0.457], [7.027, 5.018, 4.783], [7.172, 8.128, 0.551], [5.001, 8.197, 2.47], [4.192, 10.69, 2.957], [4.543, 5.506, 9.247], [8.583, 2.482, 5.073], [8.856, 7.074, 6.557], [8.929, 4.512, 3.226], [3.455, 0.972, 9.126], [6.187, 3.243, 1.033], [9.135, 9.512, 10.778], [0.2, 4.685, 10.608], [4.545, 1.538, 4.471], [5.627, 9.857, 6.925], [0.494, 0.532, 2.513], [3.032, 0.825, 6.548], [5.39, 1.143, 10.989], [0.125, 0.476, 5.015], [3.913, 7.992, 9.949], [1.896, 4.731, 3.897], [8.309, 2.647, 7.72], [1.199, 5.683, 1.575], [10.041, 9.338, 8.411], [2.16, 5.978, 6.164], [4.186, 8.931, 4.893], [5.064, 6.217, 0.342], [9.738, 0.668, 6.758], [9.62, 0.46, 9.524], [2.556, 5.89, 10.795], [7.605, 10.402, 8.618], [1.075, 5.0, 8.218], [9.17, 3.02, 10.341], [10.606, 9.51, 5.704], [7.178, 0.587, 6.453], [7.068, 4.729, 9.333], [1.682, 3.175, 1.683], [3.822, 1.687, 1.9], [11.183, 6.941, 7.014], [6.12, 7.403, 5.845], [8.077, 9.388, 6.232], [9.841, 4.886, 8.449], [11.258, 2.691, 8.688], [6.453, 9.869, 3.982], [2.034, 1.838, 4.201], [3.132, 3.434, 5.873], [1.851, 7.576, 8.385], [0.353, 7.318, 10.977], [5.669, 4.67, 7.096], [8.12, 7.165, 3.8], [6.622, 5.731, 2.226], [6.253, 0.921, 2.368], [4.114, 7.802, 7.332], [0.367, 10.159, 0.443], [10.839, 2.726, 3.746], [8.964, 11.206, 4.286], [10.14, 4.531, 5.596], [1.0, 0.248, 8.139], [3.756, 4.65, 2.041], [3.014, 9.978, 8.243], [5.177, 2.94, 9.009], [4.261, 5.568, 4.763], [3.418, 2.856, 10.968], [7.88, 1.216, 0.285], [8.108, 10.325, 1.728], [9.725, 8.229, 1.451], [1.798, 0.954, 0.306]], "Si": [[9.054, 10.196, 9.307], [7.125, 10.416, 7.044], [5.634, 4.47, 8.656], [4.646, 0.882, 2.994], [8.365, 1.699, 6.467], [9.269, 1.544, 10.879], [4.982, 8.544, 6.23], [1.03, 5.915, 11.322], [6.415, 1.683, 0.79], [2.66, 2.181, 0.886], [2.877, 4.91, 5.176], [4.372, 1.963, 9.982], [1.321, 6.389, 7.446], [2.594, 0.192, 8.002], [4.962, 9.377, 3.528], [9.622, 3.588, 4.404], [2.173, 4.609, 2.316], [0.517, 1.469, 3.817], [3.179, 1.901, 5.343], [8.436, 9.013, 0.911], [4.008, 6.426, 10.428], [10.153, 10.988, 5.342], [0.439, 0.322, 0.922], [7.737, 5.613, 3.492], [3.219, 8.421, 8.53], [11.292, 4.235, 9.076]]}}, "structure_relaxed_by_dft": {"cubic_cell_side_angstrom": 11.298, "positions_angstrom": {"Al": [[10.853, 8.629, 0.275], [5.31, 4.653, 1.421], [8.415, 3.828, 8.954], [5.98, 7.234, 1.44], [7.557, 10.878, 3.216], [10.016, 8.394, 6.888], [7.751, 7.838, 5.326], [5.691, 5.562, 5.649], [10.813, 1.067, 8.172], [9.855, 5.662, 6.771]], "O": [[10.49, 1.229, 0.459], [7.046, 5.01, 4.778], [7.156, 8.042, 0.539], [4.966, 8.158, 2.446], [4.144, 10.651, 2.953], [4.482, 5.455, 9.199], [8.552, 2.477, 5.03], [8.819, 7.045, 6.502], [8.918, 4.509, 3.186], [3.427, 0.989, 9.081], [6.164, 3.214, 1.027], [9.11, 9.452, 10.739], [0.191, 4.636, 10.574], [4.559, 1.551, 4.465], [5.584, 9.822, 6.892], [0.515, 0.498, 2.505], [3.028, 0.805, 6.513], [5.358, 1.102, 10.946], [0.118, 0.509, 5.013], [3.908, 7.951, 9.938], [1.869, 4.714, 3.901], [8.257, 2.671, 7.679], [1.167, 5.68, 1.584], [10.003, 9.306, 8.365], [2.184, 5.977, 6.149], [4.134, 8.871, 4.877], [5.04, 6.157, 0.343], [9.672, 0.662, 6.734], [9.582, 0.458, 9.486], [2.524, 5.857, 10.76], [7.56, 10.355, 8.594], [1.082, 4.974, 8.184], [9.12, 3.019, 10.298], [10.566, 9.466, 5.657], [7.121, 0.607, 6.431], [7.036, 4.766, 9.288], [1.653, 3.166, 1.676], [3.819, 1.704, 1.898], [11.141, 6.916, 6.976], [6.098, 7.374, 5.809], [8.045, 9.363, 6.207], [9.802, 4.875, 8.407], [11.207, 2.667, 8.634], [6.404, 9.821, 3.982], [2.051, 1.828, 4.173], [3.117, 3.426, 5.87], [1.842, 7.549, 8.374], [0.302, 7.27, 10.892], [5.636, 4.638, 7.053], [8.081, 7.165, 3.751], [6.583, 5.689, 2.226], [6.232, 0.903, 2.37], [4.114, 7.749, 7.332], [0.372, 10.109, 0.411], [10.809, 2.718, 3.691], [8.917, 11.169, 4.253], [10.126, 4.503, 5.567], [0.984, 0.223, 8.096], [3.724, 4.628, 2.045], [3.018, 9.934, 8.224], [5.211, 2.914, 8.986], [4.263, 5.535, 4.721], [3.423, 2.871, 10.921], [7.853, 1.187, 0.281], [8.029, 10.266, 1.717], [9.7, 8.199, 1.474], [1.816, 0.95, 0.296]], "Si": [[9.014, 10.149, 9.273], [7.081, 10.384, 7.018], [5.609, 4.454, 8.617], [4.625, 0.885, 2.991], [8.315, 1.712, 6.432], [9.239, 1.544, 10.837], [4.949, 8.498, 6.209], [0.995, 5.886, 11.278], [6.389, 1.651, 0.788], [2.655, 2.191, 0.882], [2.875, 4.896, 5.16], [4.363, 1.954, 9.941], [1.324, 6.369, 7.422], [2.579, 0.185, 7.966], [4.912, 9.33, 3.517], [9.601, 3.577, 4.363], [2.139, 4.6, 2.318], [0.533, 1.461, 3.789], [3.183, 1.897, 5.328], [8.397, 8.951, 0.924], [3.978, 6.376, 10.393], [10.103, 10.947, 5.311], [0.458, 0.314, 0.909], [7.723, 5.602, 3.463], [3.216, 8.381, 8.522], [11.244, 4.208, 9.035]]}}, "run_times": ["melt and quench on the learned potential PET-MAD-S 1.6, 6 runs (98 to 103 atoms): 2,923 to 7,748 s each on 4 vCPUs (AMD EPYC, Intel Xeon).", "r²SCAN+rVV10 relaxation in VASP, 6 runs (98 to 103 atoms): 267 to 566 s each on 16 vCPUs (AMD EPYC, Intel Xeon).", "r²SCAN response to a field in VASP, 4 runs (98 to 103 atoms): 607 to 1,367 s each on 16 vCPUs (AMD EPYC, Intel Xeon).", "r²SCAN+rVV10 force constants in VASP, 4 runs (98 to 103 atoms): 367 to 685 s each on 16 vCPUs (AMD EPYC, Intel Xeon).", "r²SCAN+rVV10 elastic constants in VASP, 6 runs (98 to 103 atoms): 720 to 967 s each on 16 vCPUs (AMD EPYC, Intel Xeon).", "HSE06 levels in VASP, 4 runs (98 to 103 atoms): 103 to 163 s each on 16 vCPUs (AMD EPYC, Intel Xeon).", "r²SCAN optical spectrum in VASP, 4 runs (98 to 103 atoms): 388 to 460 s each on 16 vCPUs (Intel Xeon).", "r²SCAN response to a field in VASP (again, by damped steps, as the Born charges had missed their sum rule), 3 runs (98 to 103 atoms): 892 to 2,773 s each on 16 vCPUs (AMD EPYC, Intel Xeon)."]}